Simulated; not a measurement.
{"formula": "InAlN2", "space_group": "Pmc2_1", "property": "Bader charges", "method": {"name": "r²SCAN, with Bader's analysis of the density", "program": "our DFT code", "known_error": "In our tests on over 100 crystals, our DFT code's and VASP's mean charges of an element differed by 0.01 e in the median, and by about 0.3 e at most, in perchlorates, where our DFT code's match a calculation with all the electrons."}, "notes": ["A Bader charge is not an oxidation state: in a salt it's usually smaller, and in an alloy it also counts how the atoms share the space.", "Our own script averages the atoms' charges, and gives any maximum of the density on a bond between two like atoms of a non-metal or metalloid to those atoms.", "The remaining notes are on the crystal's structure and ground state.", "The gap in r²SCAN is typically 20 to 30% too narrow, by our tests."], "values": {"mean_charges_e": {"In": 1.54, "Al": 2.48, "N": -2.01}, "mean_basin_volumes_Å3": {"In": 14.5, "Al": 4.0, "N": 16.3}}, "structure": {"cell": {"a": 3.294, "b": 5.771, "c": 5.372}, "sites": [["In", "2a", 0, 0.176, 0], ["Al", "2b", 0.5, 0.3394, 0.4984], ["N", "2a", 0, 0.1893, 0.5937], ["N", "2b", 0.5, 0.3659, 0.1484]], "relaxed_in": "r²SCAN", "starting_structure": "an ordered model of a disordered alloy, made by putting other elements into a structure from the Materials Project or the Crystallography Open Database and relaxing it with the learned potential PET-OMat"}, "ground_state": {"method": "r²SCAN", "program": "our DFT code", "energy_above_hull_meV_per_atom": 39, "magnetic_order": "none"}, "notes_on_the_results": {"notes": ["The remaining notes are on the crystal's structure and ground state.", "Another structure of this formula, one from the Materials Project in space group Pna2_1, lies 26 meV per atom below the crystal."]}, "run_times": {"this_property": ["Our DFT code, r²SCAN single point with Bader charges (8 atoms, 400 k-points): 12 s on 4 vCPUs (AMD EPYC)."]}}